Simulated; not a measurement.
{"material": "amorphous Zr₀.₇Mg₀.₃O₁.₇ on monolayer WS₂", "family": "amorphous insulators on monolayer channels", "design": {"channel": "WS2", "host": "Zr", "guest": "Mg", "share": 0.3, "nitrogen": 0}, "what": "one periodic stack of amorphous Zr₀.₇Mg₀.₃O₁.₇ and monolayer WS₂, with two interfaces", "formula": "Mg13W12Zr30H8O77S24", "method": "A stack is periodic, with one perfect trigonal prismatic sheet of 12 formula units between the two faces of a film of the insulator. The film was melted and quenched alone by the learned potential PET-MAD, with every mass set to 25 u, and four hydrogens on each face, which extra anions balance (two H₂O in an oxide). Restraints kept it within 21 Å, the anions apart, and each hydrogen on an anion near its face. That potential, with D3's dispersion, laid the sheet on the film and set the stack's height. Then r²SCAN+rVV10 relaxed its atoms for up to about eight steps at Γ, and r²SCAN at one other k-point lined up the sheet and the film's middle by the potentials at their atoms. The insulator's edges are medians over 6 cells of the glass alone, which PET-MAD quenched and r²SCAN relaxed. They are from PBE0 with 1/ε∞ of exact exchange, in one snapshot of PET-MAD's zero-point and 300 K vibrations. The sheet is cut from the 2H crystal, as r²SCAN+rVV10 relaxes that. Its edges are the free sheet's in HSE06, each moved as spin–orbit coupling moves r²SCAN's. The code is our DFT code, but for the crystal, the spin–orbit shifts and the glass's ε∞, which are VASP's.", "check_against_measurements": {"summary": "This method failed its check, against 20 barriers for holes by photoemission on MoS₂ and WS₂ of one or more layers. A change of insulator was 1.31 eV off (root mean square), where 0.5 was allowed and predicting no change gives 1.28. The values were 1.0 eV off, and the worst, one each of TiO₂ and ZnO, 2.5 eV. Three changes of channel on silica were 0.95 eV off, against 0.57. Six conduction edges by internal photoemission were from 0.4 eV too low to 1.4 eV too high. These figures are from before hydrogen was tethered to the anions in the melt. The channel's gap, which the barrier for electrons subtracts, is unchecked, as are the density, the permittivity and the bonds.", "properties": {}}, "caveats": ["The barriers rest on the dipoles of the film's faces, which the potential and the assumed amount of hydrogen set, and the standard errors leave that out. The potential feels no long-range field, and nothing keeps a film unpolarised. So a stack's barriers are for the film's middle, between faces whose own can differ by 2 eV. An insulator that is grown on a sheet may meet it quite differently, and its screening of the sheet's gap isn't included.", "A stack has a gap if r²SCAN gives it over 0.3 eV at its one k-point. The others are averaged in, and the mean is unsound if they are the majority.", "By our own rule, a cell is partly crystallised if its cations' strongest Bragg peak is over half a perfect crystal's. Glassy ones have 0.15 to 0.4 of it, and some lie between.", "The hybrid's gaps of these glasses can miss those of real films by about 2 eV either way. Silica's is 9.9 eV against a measured 8.9 (Afanas'ev and Stesmans, 2000).", "The quick quench leaves defects in some films, such as molecules of water, or silicon with under four anions."], "against_photoemission": "This very pair wasn't compared. In the check's ZrO₂ on monolayer WS₂, the barrier for holes is 0.57 eV below one group's measured value. This design may miss by another amount.", "this_stack": {"electron_barrier_ev": 2.078, "hole_barrier_ev": 1.551, "r2scan_gap_at_one_k_point_ev": 2.211}, "mean_of_all_stacks": {"electron_barrier_ev": 2.061, "hole_barrier_ev": 1.567, "percent_with_a_gap": 100.0}, "partly_crystallised": false, "strongest_bragg_peak_of_the_cations": 0.323, "closest_pair_across_without_hydrogen": {"atoms": "S–O", "angstrom": 2.76}, "hydrogens_on_no_anion": 0, "oxygens_with_two_or_more_hydrogens": 1, "quench_ps": 15.3, "structure_from_learned_potential": {"lattice_angstrom": [[10.97, 0.0, 0.0], [-5.485, 9.5, 0.0], [0.0, 0.0, 22.459]], "sites_fractional": [["W", 0.1748, 0.7066, 0.0745], ["S", 0.8388, 0.3712, 0.0068], ["S", 0.8408, 0.3746, 0.1457], ["W", 0.34, 0.0397, 0.0754], ["S", 0.008, 0.7066, 0.0054], ["S", 0.0091, 0.7103, 0.1424], ["W", 0.1744, 0.2063, 0.0749], ["S", 0.8396, 0.8732, 0.0033], ["S", 0.8398, 0.8753, 0.1412], ["W", 0.3402, 0.5389, 0.0757], ["S", 0.008, 0.2083, 0.0052], ["S", 0.0059, 0.2046, 0.1436], ["W", 0.5062, 0.8728, 0.0748], ["S", 0.1713, 0.536, 0.007], ["S", 0.1736, 0.5404, 0.1452], ["W", 0.5069, 0.3728, 0.0762], ["S", 0.1756, 0.0413, 0.0045], ["S", 0.172, 0.0391, 0.1443], ["W", 0.6727, 0.7069, 0.0738], ["S", 0.3417, 0.3736, 0.0059], ["S", 0.3403, 0.3731, 0.1454], ["W", 0.8394, 0.0406, 0.0734], ["S", 0.5039, 0.7053, 0.0055], ["S", 0.5074, 0.7073, 0.1445], ["W", 0.6726, 0.206, 0.0765], ["S", 0.3402, 0.8733, 0.0053], ["S", 0.3402, 0.8727, 0.1446], ["W", 0.8411, 0.5402, 0.075], ["S", 0.5076, 0.207, 0.0064], ["S", 0.5061, 0.206, 0.1459], ["W", 0.0079, 0.8754, 0.0731], ["S", 0.6731, 0.5382, 0.0055], ["S", 0.6761, 0.5436, 0.1438], ["W", 0.0059, 0.3723, 0.076], ["S", 0.6717, 0.0409, 0.0052], ["S", 0.6733, 0.0384, 0.1445], ["Mg", 0.8966, 0.0401, 0.6974], ["Mg", 0.9505, 0.0365, 0.4849], ["Zr", 0.2669, 0.029, 0.5141], ["O", 0.9998, 0.2371, 0.6425], ["O", 0.9845, 0.9827, 0.6286], ["O", 0.6152, 0.6587, 0.2849], ["O", 0.1879, 0.5553, 0.4482], ["O", 0.4643, 0.9889, 0.6552], ["O", 0.9672, 0.5252, 0.8922], ["Zr", 0.7807, 0.3798, 0.4451], ["O", 0.0184, 0.1968, 0.7572], ["O", 0.6557, 0.3678, 0.8249], ["O", 0.3759, 0.4122, 0.7791], ["O", 0.8703, 0.7361, 0.8571], ["O", 0.0178, 0.1, 0.4], ["Mg", 0.9596, 0.6305, 0.3586], ["Zr", 0.2366, 0.1891, 0.3793], ["O", 0.482, 0.878, 0.3922], ["O", 0.14, 0.8798, 0.7099], ["O", 0.1676, 0.7041, 0.3463], ["O", 0.7708, 0.066, 0.5149], ["O", 0.0947, 0.0159, 0.8288], ["O", 0.2761, 0.672, 0.9019], ["O", 0.9765, 0.4549, 0.5941], ["O", 0.2162, 0.1595, 0.7055], ["Zr", 0.2323, 0.413, 0.4896], ["Mg", 0.8439, 0.1637, 0.3416], ["Zr", 0.1796, 0.206, 0.8029], ["O", 0.5146, 0.8254, 0.5233], ["O", 0.7894, 0.4293, 0.3582], ["O", 0.9124, 0.8209, 0.262], ["O", 0.4352, 0.0549, 0.3058], ["O", 0.3775, 0.8939, 0.7606], ["Mg", 0.5619, 0.6853, 0.4844], ["Zr", 0.568, 0.7767, 0.3414], ["O", 0.8319, 0.4332, 0.7192], ["O", 0.053, 0.9276, 0.5094], ["O", 0.2168, 0.8056, 0.5245], ["Zr", 0.1966, 0.7132, 0.726], ["Zr", 0.7099, 0.7183, 0.6801], ["Zr", 0.1728, 0.1768, 0.6235], ["Mg", 0.0131, 0.8483, 0.7805], ["O", 0.4527, 0.0173, 0.5463], ["O", 0.9527, 0.3858, 0.8072], ["Zr", 0.3137, 0.9117, 0.3618], ["Zr", 0.7082, 0.7552, 0.8158], ["O", 0.0129, 0.372, 0.3282], ["Zr", 0.8556, 0.5056, 0.8085], ["O", 0.2842, 0.2986, 0.3], ["O", 0.5505, 0.6386, 0.3993], ["Zr", 0.9425, 0.9282, 0.3414], ["O", 0.6103, 0.2386, 0.4973], ["O", 0.5939, 0.4083, 0.2758], ["Zr", 0.4679, 0.4673, 0.3249], ["Zr", 0.8931, 0.2432, 0.5651], ["O", 0.2441, 0.5693, 0.5541], ["O", 0.1648, 0.7245, 0.634], ["O", 0.1382, 0.4948, 0.7064], ["O", 0.2908, 0.6231, 0.789], ["O", 0.963, 0.5975, 0.4461], ["O", 0.9224, 0.5887, 0.2684], ["Zr", 0.5693, 0.923, 0.7161], ["Zr", 0.5513, 0.1947, 0.603], ["Zr", 0.5354, 0.3706, 0.7603], ["O", 0.8449, 0.8703, 0.7482], ["Mg", 0.7, 0.8811, 0.5652], ["O", 0.4739, 0.3165, 0.3821], ["Zr", 0.3643, 0.8124, 0.5868], ["O", 0.2362, 0.0182, 0.6079], ["Mg", 0.7499, 0.6091, 0.2563], ["O", 0.2601, 0.3928, 0.4012], ["Zr", 0.5694, 0.0265, 0.4685], ["O", 0.3682, 0.6078, 0.3124], ["O", 0.6368, 0.6754, 0.5898], ["O", 0.3771, 0.1747, 0.7916], ["O", 0.5365, 0.5152, 0.6854], ["Mg", 0.4265, 0.7689, 0.8463], ["O", 0.7041, 0.596, 0.7723], ["O", 0.7664, 0.9505, 0.3392], ["Zr", 0.4992, 0.463, 0.5966], ["O", 0.5603, 0.7267, 0.7448], ["O", 0.3919, 0.721, 0.6661], ["O", 0.7358, 0.2145, 0.617], ["Zr", 0.3361, 0.0532, 0.7208], ["O", 0.7468, 0.1064, 0.7288], ["Zr", 0.1446, 0.5038, 0.859], ["O", 0.6239, 0.9154, 0.8197], ["Zr", 0.0462, 0.8312, 0.6176], ["O", 0.2794, 0.198, 0.4671], ["O", 0.048, 0.6811, 0.7849], ["O", 0.2954, 0.4052, 0.636], ["O", 0.0829, 0.2325, 0.5331], ["Mg", 0.1492, 0.4614, 0.6246], ["Mg", 0.4932, 0.3436, 0.4724], ["Mg", 0.8408, 0.5029, 0.6341], ["O", 0.0191, 0.1279, 0.2771], ["O", 0.6956, 0.5103, 0.4715], ["Zr", 0.3623, 0.5428, 0.7202], ["O", 0.7719, 0.8289, 0.4907], ["O", 0.7402, 0.2147, 0.2785], ["O", 0.174, 0.3423, 0.8667], ["O", 0.3862, 0.2489, 0.569], ["Zr", 0.6028, 0.2503, 0.3199], ["O", 0.5364, 0.6685, 0.8715], ["O", 0.652, 0.4143, 0.5993], ["O", 0.934, 0.3641, 0.4886], ["O", 0.9358, 0.6629, 0.5563], ["Zr", 0.9232, 0.3061, 0.7247], ["Zr", 0.1908, 0.5255, 0.3599], ["Mg", 0.8956, 0.4008, 0.2726], ["O", 0.4364, 0.4863, 0.5086], ["O", 0.1634, 0.9852, 0.3515], ["O", 0.6972, 0.1729, 0.4017], ["Zr", 0.0742, 0.592, 0.5202], ["O", 0.8902, 0.7578, 0.3873], ["O", 0.5031, 0.2381, 0.6879], ["O", 0.873, 0.6898, 0.6652], ["Zr", 0.8601, 0.7071, 0.48], ["O", 0.7029, 0.9025, 0.6533], ["O", 0.3741, 0.0183, 0.4386], ["H", 0.1219, 0.2052, 0.2798], ["H", 0.9274, 0.8716, 0.2251], ["H", 0.9942, 0.126, 0.2354], ["H", 0.9932, 0.6621, 0.2439], ["H", 0.6814, 0.0137, 0.8293], ["H", 0.9968, 0.6089, 0.9157], ["H", 0.4763, 0.5717, 0.8827], ["H", 0.9339, 0.7998, 0.8868]]}, "structure_after_r2scan": {"lattice_angstrom": [[10.97, 0.0, 0.0], [-5.485, 9.5, 0.0], [0.0, 0.0, 22.459]], "sites_fractional": [["W", 0.1334, 0.7069, 0.0725], ["S", 0.7975, 0.3716, 0.0036], ["S", 0.7977, 0.3747, 0.1437], ["W", 0.2986, 0.0403, 0.0734], ["S", 0.966, 0.708, 0.0028], ["S", 0.966, 0.7089, 0.1402], ["W", 0.1327, 0.2081, 0.0733], ["S", 0.797, 0.8743, 0.0019], ["S", 0.7984, 0.8754, 0.1419], ["W", 0.299, 0.5402, 0.0746], ["S", 0.9659, 0.2088, 0.0034], ["S", 0.9639, 0.2056, 0.1429], ["W", 0.4647, 0.8735, 0.0734], ["S", 0.1317, 0.5369, 0.0052], ["S", 0.1317, 0.5411, 0.1443], ["W", 0.4653, 0.3735, 0.0744], ["S", 0.1338, 0.0431, 0.0026], ["S", 0.1314, 0.0401, 0.1427], ["W", 0.6318, 0.7082, 0.0729], ["S", 0.3002, 0.3749, 0.0041], ["S", 0.2985, 0.3733, 0.1444], ["W", 0.7975, 0.0406, 0.0725], ["S", 0.4635, 0.7062, 0.0039], ["S", 0.4665, 0.7082, 0.1439], ["W", 0.631, 0.2068, 0.0741], ["S", 0.299, 0.874, 0.0028], ["S", 0.2981, 0.8731, 0.1432], ["W", 0.7985, 0.5397, 0.0722], ["S", 0.4653, 0.2078, 0.0039], ["S", 0.4642, 0.206, 0.1442], ["W", 0.9653, 0.876, 0.0717], ["S", 0.6306, 0.5396, 0.0033], ["S", 0.6348, 0.5434, 0.1428], ["W", 0.9642, 0.3736, 0.0743], ["S", 0.6304, 0.041, 0.0032], ["S", 0.6316, 0.0397, 0.1434], ["Mg", 0.9059, 0.0363, 0.6982], ["Mg", 0.9637, 0.0388, 0.4842], ["Zr", 0.2785, 0.0303, 0.5143], ["O", 0.0083, 0.2335, 0.6433], ["O", 0.9922, 0.9786, 0.6277], ["O", 0.6354, 0.6652, 0.287], ["O", 0.196, 0.5503, 0.4485], ["O", 0.4757, 0.9866, 0.6545], ["O", 0.975, 0.5272, 0.8933], ["Zr", 0.7912, 0.3831, 0.4455], ["O", 0.0231, 0.1924, 0.7587], ["O", 0.6627, 0.3646, 0.8262], ["O", 0.3842, 0.4075, 0.7788], ["O", 0.879, 0.7268, 0.8557], ["O", 0.0344, 0.1032, 0.3993], ["Mg", 0.9758, 0.6365, 0.3605], ["Zr", 0.2532, 0.1922, 0.379], ["O", 0.4956, 0.8809, 0.3929], ["O", 0.1474, 0.8754, 0.7108], ["O", 0.1824, 0.7048, 0.3464], ["O", 0.7807, 0.0671, 0.5148], ["O", 0.1044, 0.0141, 0.8302], ["O", 0.2778, 0.6672, 0.9029], ["O", 0.9873, 0.4541, 0.5957], ["O", 0.2196, 0.1548, 0.7061], ["Zr", 0.2449, 0.412, 0.49], ["Mg", 0.8536, 0.1655, 0.3436], ["Zr", 0.1865, 0.2027, 0.8028], ["O", 0.5263, 0.8247, 0.5244], ["O", 0.8089, 0.4341, 0.3579], ["O", 0.9274, 0.8303, 0.2595], ["O", 0.4493, 0.0575, 0.3053], ["O", 0.3866, 0.8934, 0.7596], ["Mg", 0.5751, 0.685, 0.4856], ["Zr", 0.5829, 0.7801, 0.3428], ["O", 0.836, 0.4291, 0.7202], ["O", 0.0668, 0.9292, 0.5069], ["O", 0.2279, 0.8047, 0.5257], ["Zr", 0.2076, 0.7109, 0.7261], ["Zr", 0.7207, 0.7158, 0.6808], ["Zr", 0.1815, 0.1757, 0.6239], ["Mg", 0.0248, 0.8455, 0.7827], ["O", 0.4623, 0.0167, 0.5459], ["O", 0.9543, 0.38, 0.8086], ["Zr", 0.3263, 0.9137, 0.3611], ["Zr", 0.7167, 0.7521, 0.816], ["O", 0.0296, 0.3711, 0.3301], ["Zr", 0.861, 0.5045, 0.8095], ["O", 0.3044, 0.3014, 0.2999], ["O", 0.5643, 0.6411, 0.4003], ["Zr", 0.9573, 0.9327, 0.3408], ["O", 0.6187, 0.2391, 0.497], ["O", 0.6137, 0.4144, 0.276], ["Zr", 0.4858, 0.4726, 0.326], ["Zr", 0.9027, 0.2427, 0.5659], ["O", 0.2538, 0.5663, 0.5544], ["O", 0.1759, 0.7217, 0.6345], ["O", 0.1469, 0.4911, 0.7088], ["O", 0.3044, 0.6243, 0.7896], ["O", 0.977, 0.6012, 0.4469], ["O", 0.9405, 0.5957, 0.2686], ["Zr", 0.5773, 0.9194, 0.7167], ["Zr", 0.5618, 0.1938, 0.6029], ["Zr", 0.5445, 0.3661, 0.7602], ["O", 0.8557, 0.8675, 0.7495], ["Mg", 0.7129, 0.8814, 0.5663], ["O", 0.4923, 0.3185, 0.3824], ["Zr", 0.3764, 0.8113, 0.5869], ["O", 0.2461, 0.0167, 0.6093], ["Mg", 0.7684, 0.6166, 0.2559], ["O", 0.2811, 0.3982, 0.401], ["Zr", 0.5797, 0.028, 0.4687], ["O", 0.3861, 0.6098, 0.3128], ["O", 0.6487, 0.6737, 0.5905], ["O", 0.3857, 0.1703, 0.79], ["O", 0.5465, 0.5125, 0.686], ["Mg", 0.4355, 0.7636, 0.8499], ["O", 0.7123, 0.5924, 0.7724], ["O", 0.7812, 0.9553, 0.34], ["Zr", 0.5091, 0.4614, 0.5975], ["O", 0.5713, 0.7238, 0.7453], ["O", 0.4017, 0.7175, 0.6665], ["O", 0.7459, 0.2139, 0.6179], ["Zr", 0.344, 0.0495, 0.7192], ["O", 0.7534, 0.1036, 0.7295], ["Zr", 0.1498, 0.5029, 0.8558], ["O", 0.6314, 0.9101, 0.8213], ["Zr", 0.0572, 0.829, 0.6196], ["O", 0.2937, 0.2019, 0.4669], ["O", 0.0608, 0.675, 0.7862], ["O", 0.3043, 0.4033, 0.6373], ["O", 0.0929, 0.2328, 0.5332], ["Mg", 0.1596, 0.4612, 0.6262], ["Mg", 0.5071, 0.3468, 0.4726], ["Mg", 0.8496, 0.5004, 0.6352], ["O", 0.041, 0.1308, 0.2753], ["O", 0.7094, 0.5142, 0.4716], ["Zr", 0.3723, 0.54, 0.7208], ["O", 0.785, 0.8307, 0.4912], ["O", 0.7553, 0.2199, 0.2792], ["O", 0.1813, 0.3435, 0.8649], ["O", 0.3944, 0.247, 0.5699], ["Zr", 0.6146, 0.2518, 0.3203], ["O", 0.5453, 0.663, 0.8729], ["O", 0.662, 0.413, 0.599], ["O", 0.94, 0.3648, 0.4902], ["O", 0.9479, 0.6639, 0.5573], ["Zr", 0.9283, 0.3017, 0.7258], ["Zr", 0.207, 0.5269, 0.3604], ["Mg", 0.908, 0.4078, 0.2813], ["O", 0.4484, 0.4863, 0.5095], ["O", 0.1775, 0.9874, 0.3505], ["O", 0.7062, 0.1762, 0.4016], ["Zr", 0.0853, 0.5914, 0.5216], ["O", 0.9037, 0.7621, 0.3867], ["O", 0.5109, 0.2355, 0.6871], ["O", 0.8834, 0.6872, 0.6665], ["Zr", 0.8762, 0.7116, 0.4805], ["O", 0.7131, 0.9003, 0.6546], ["O", 0.3827, 0.0174, 0.4383], ["H", 0.1437, 0.2082, 0.2765], ["H", 0.9816, 0.8818, 0.225], ["H", 0.0041, 0.129, 0.236], ["H", 0.0183, 0.6699, 0.2474], ["H", 0.6897, 0.0089, 0.8304], ["H", 0.0157, 0.618, 0.9123], ["H", 0.482, 0.5644, 0.8808], ["H", 0.9373, 0.78, 0.889]]}, "definitions": "The barrier for holes is the channel's valence edge less the insulator's, and that for electrons is the insulator's conduction edge less the channel's. By our own rule, the glass's valence edge passes over one filled level for every 20 anions, which in oxides usually puts it 0.2 to 0.7 eV under the highest, and with nitrogen can put it further. Its conduction edge passes over up to as many empty levels that are spread over fewer than ten atoms.", "run_times": ["r²SCAN and HSE06 on the channel in our DFT code, 2 runs (3 to 12 atoms): 22 to 28 s each on 16 vCPUs (AMD EPYC, Intel Xeon).", "melt, quench and vibrations of the glass with PET-MAD, 6 runs (108 atoms): 1,157 to 1,258 s each on 4 vCPUs (Intel Xeon).", "r²SCAN relaxation of the glass in our DFT code, 6 runs (108 atoms): 94 to 515 s each on 16 vCPUs (AMD EPYC, Intel Xeon).", "levels of the glass in our DFT code, once with HSE06 and twice with dielectric-dependent PBE0, 6 runs (108 atoms): 250 to 481 s each on 16 vCPUs (AMD EPYC).", "melt and quench of the film with PET-MAD, 16 runs (128 atoms): 1,158 to 2,817 s each on 4 vCPUs (AMD EPYC, Intel Xeon).", "relaxation of the sheet on the film with PET-MAD and D3, 16 runs (164 atoms): 491 to 962 s each on 4 vCPUs (AMD EPYC).", "r²SCAN+rVV10 relaxation of the stack in our DFT code, 16 runs (164 atoms): 63 to 122 s each on 16 vCPUs (AMD EPYC)."]}